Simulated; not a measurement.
{"material": "amorphous SiO₂/largely crystalline HfO₂ with an oxide layer of 75% Ca and 25% Sc", "family": "dipole layers between amorphous silica and largely crystalline hafnia", "design": {"dopant": "Ca", "codopant": "Sc", "share": 25}, "added_cations_1e14_per_cm2": {"Ca": 5.44, "Sc": 1.81}, "method": "Learned potentials made this structure. NEP89 quenched the two films, and PET-MAD relaxed them, and then, with every mass set to 25 u, melted the middle of the stack at 5000 K, held it at 3200 K for 4.5 ps, cooled it to 1400 K in 9 ps and then to 100 K, and relaxed it. r²SCAN at 500 eV (PAW, Γ point, dipole correction) then relaxed it for up to 12 steps, towards 0.12 eV/Å. Atoms tagged 0 stayed where the potentials put them, and those tagged 2 moved as one body. The undoped stacks' and crystalline oxides' values were calculated beforehand in the DFT code, with the same PAW files. A threshold shift is the vacuum step of a blank, which is the same stack with a layer of HfO₂, less this stack's.", "check_against_measurements": "This method missed its check: for six elements, differences between mean shifts were 0.32 V off, where 0.25 was allowed and predicting no change gives 0.44. That supports a large change's direction, and not its size. The other quantities are unchecked. No measured shift was compared for Ca. Measured with Sc alone, in other stacks: −0.05 V for a whole film of its oxide, with fixed charge taken out (Adachi et al., ECS Transactions 11(4), 157, 2007).", "limits": "There is no silicon channel, gate metal or fixed charge, and the layer was put at the interface by hand. The potentials have no explicit long-range electrostatics. PET-MAD's energies favour large dipoles more than r²SCAN's do, so it probably exaggerates differences between layers. The slab's free faces can set its gap. The melt's height is fixed by an assumed volume for each oxide, which the added thickness mostly repeats.", "note": "This is one small glass. Its step scatters from glass to glass by 0.6 to 1.2 V, depending on the layer, so only the mean of many is a prediction. A state's shares are as the DFT code divides it among the atoms, and another division would give other shares.", "zero_of_the_shifts": "The blank only adds HfO₂ to HfO₂, which should shift nothing, yet its vacuum step lies 0.26 ± 0.05 V from that of the stack with no layer, for an unknown cause. So the zero of these shifts is unsure by about that much, and those from the blank were mostly more negative than the measured ones.", "threshold_shift_of_all_cells_V": {"mean": -0.64, "standard_error": 0.078, "cells": 128, "mean_from_the_stack_with_no_layer": -0.376}, "r2SCAN": {"vacuum_step_hafnia_less_silica_eV": -2.11, "slab_gap_eV": 3.221, "highest_filled_state_shares": {"O": 0.94, "Si": 0.03, "Hf": 0.0, "Ca": 0.02, "Sc": 0.0}, "lowest_empty_state_shares": {"O": 0.43, "Si": 0.0, "Hf": 0.56, "Ca": 0.0, "Sc": 0.0}, "threshold_shift_V": 0.74, "largest_force_left_eV_per_angstrom": 0.082, "dopants": {"Ca": {"effective_coordination_number": 4.49, "oxygen_bond_angstrom": 2.294, "share_of_its_oxygens_on_Si": 0.64, "share_of_its_oxygens_on_Hf": 0.45}, "Sc": {"effective_coordination_number": 4.31, "oxygen_bond_angstrom": 2.063, "share_of_its_oxygens_on_Si": 0.5, "share_of_its_oxygens_on_Hf": 0.5}}, "Si_O_Si_bridges": 42, "oxygens_on_one_Si": 13, "O_O_bonds": 0}, "structure_from_the_learned_potentials": {"cell_angstrom": [10.5, 10.5, 28.0], "elements": "O O Si O O O O Si Si O O Si O O O Si O O Si Si Si O O Si O O O Si O O Si Si O O O O O Si Si O O O Si Si O O Si O O Si O O O O O O O O O Si O Si Si O O O O Si Si O O Si Hf O O O Hf Hf O O O Hf O Hf O Hf Hf O O Hf Hf O O O O Hf O O O O Hf Hf O Hf Hf O O O O O O O O O Hf Hf Hf Hf O O O O O Hf O O Hf O O O O Hf O O O Hf Hf O O O Hf O O O O Ca O Ca O O Ca Sc O Sc O O Ca Ca Ca O O", "tags": "10001011101011000110110111110011001110110101000100010101111001010000100011221212111121222222212221121212211211221112122212211111111212221122122111111111111111111", "positions_angstrom": [[10.498, 1.989, 11.566], [0.514, 7.755, 7.806], [7.578, 5.099, 5.845], [5.448, 2.96, 7.199], [0.858, 9.931, 12.236], [6.96, 9.418, 5.627], [9.77, 6.595, 13.433], [10.465, 3.588, 11.887], [3.169, 0.24, 9.326], [1.35, 4.02, 5.26], [1.258, 5.887, 15.113], [0.034, 3.964, 6.245], [2.188, 0.856, 10.465], [3.773, 9.899, 12.487], [3.249, 5.728, 5.49], [6.077, 6.374, 8.098], [7.47, 6.648, 5.271], [9.835, 6.215, 9.475], [1.258, 0.957, 11.788], [3.808, 7.034, 6.255], [6.119, 3.105, 10.282], [7.334, 2.36, 9.441], [5.039, 7.69, 5.426], [7.95, 1.207, 14.531], [1.685, 6.42, 12.358], [8.026, 10.431, 10.387], [5.768, 2.222, 11.562], [5.23, 6.139, 11.14], [6.71, 7.757, 7.531], [0.316, 5.029, 7.436], [7.868, 0.863, 9.056], [4.765, 9.243, 11.391], [4.504, 6.445, 7.629], [2.979, 3.756, 7.332], [8.651, 8.779, 12.519], [4.431, 9.945, 9.974], [1.237, 4.211, 11.028], [4.164, 3.02, 8.156], [0.705, 5.802, 13.596], [0.436, 4.19, 13.421], [4.05, 3.232, 5.008], [1.931, 6.168, 9.443], [5.555, 2.891, 5.592], [9.07, 8.04, 13.944], [9.461, 0.794, 8.439], [3.743, 1.508, 8.564], [9.966, 0.881, 6.909], [6.253, 9.446, 11.941], [0.534, 10.145, 6.596], [2.902, 4.169, 5.74], [2.411, 9.718, 8.336], [6.018, 6.604, 9.714], [6.595, 4.036, 5.08], [6.138, 6.237, 12.494], [0.008, 2.388, 6.632], [7.963, 0.822, 12.917], [6.505, 4.577, 10.824], [3.78, 5.308, 11.155], [4.335, 7.671, 11.389], [0.559, 6.25, 8.447], [9.084, 4.483, 5.679], [7.754, 10.046, 11.943], [1.488, 8.949, 7.25], [4.76, 3.602, 9.493], [8.576, 0.774, 6.099], [6.12, 1.372, 5.417], [6.996, 5.216, 7.38], [7.029, 0.372, 6.353], [2.19, 5.518, 10.909], [2.605, 8.134, 6.364], [6.599, 0.377, 7.978], [6.583, 7.89, 5.907], [1.942, 0.292, 18.632], [2.99, 9.045, 19.413], [6.574, 5.452, 22.984], [1.655, 0.204, 21.178], [3.999, 3.777, 18.774], [2.766, 8.951, 21.46], [9.167, 9.11, 17.171], [9.432, 3.702, 20.98], [8.452, 5.366, 19.308], [1.838, 5.528, 17.075], [9.445, 1.706, 14.929], [9.63, 3.372, 18.834], [4.132, 1.954, 22.949], [3.757, 9.997, 15.839], [0.18, 0.201, 22.565], [4.185, 0.205, 20.984], [9.38, 1.954, 22.94], [2.769, 1.954, 21.469], [8.016, 5.451, 21.456], [9.379, 5.457, 22.936], [6.575, 8.947, 22.985], [5.646, 3.172, 17.861], [1.323, 1.952, 22.992], [5.43, 0.198, 22.569], [4.182, 3.701, 20.985], [0.419, 9.459, 18.786], [7.772, 7.707, 14.848], [6.901, 3.7, 21.177], [3.97, 7.256, 18.829], [5.429, 7.199, 22.563], [7.506, 10.372, 15.273], [5.43, 3.7, 22.57], [8.018, 1.951, 21.462], [0.505, 4.102, 17.517], [2.716, 5.459, 19.188], [1.652, 3.702, 21.179], [4.652, 3.804, 13.96], [5.559, 8.479, 18.591], [9.43, 7.201, 20.973], [6.902, 0.2, 21.175], [6.218, 4.975, 15.87], [8.204, 8.919, 19.481], [5.118, 3.135, 15.67], [0.177, 3.702, 22.568], [7.171, 8.921, 16.558], [2.766, 5.454, 21.463], [1.322, 5.454, 22.986], [9.434, 0.206, 20.978], [4.03, 0.244, 17.768], [4.18, 7.199, 20.978], [6.575, 1.948, 22.989], [5.426, 10.326, 19.053], [7.575, 6.958, 17.463], [8.277, 1.915, 19.409], [9.139, 0.106, 18.755], [5.261, 8.693, 15.804], [6.927, 2.454, 14.789], [2.456, 8.995, 14.644], [2.856, 7.33, 17.17], [0.177, 7.201, 22.56], [7.029, 0.083, 17.934], [1.649, 7.202, 21.168], [4.132, 8.95, 22.935], [8.016, 8.951, 21.455], [6.884, 4.985, 17.726], [5.235, 5.583, 18.785], [6.9, 7.201, 21.167], [1.324, 8.949, 22.985], [9.113, 7.266, 18.74], [9.381, 8.952, 22.93], [4.13, 5.454, 22.94], [0.179, 1.545, 18.576], [10.248, 8.782, 14.771], [6.764, 3.871, 12.926], [0.22, 6.829, 17.643], [4.099, 1.791, 12.914], [2.899, 2.062, 19.348], [8.983, 4.141, 11.83], [0.686, 0.373, 14.539], [0.61, 8.594, 16.694], [4.298, 1.256, 15.182], [2.267, 8.636, 12.772], [1.753, 10.386, 16.657], [3.357, 4.111, 16.853], [5.676, 6.736, 14.578], [9.773, 3.783, 15.564], [8.312, 6.093, 10.904], [8.406, 3.69, 17.313], [1.946, 1.578, 13.101]]}, "structure_after_r2SCAN": {"cell_angstrom": [10.5, 10.5, 28.0], "elements": "O O Si O O O O Si Si O O Si O O O Si O O Si Si Si O O Si O O O Si O O Si Si O O O O O Si Si O O O Si Si O O Si O O Si O O O O O O O O O Si O Si Si O O O O Si Si O O Si Hf O O O Hf Hf O O O Hf O Hf O Hf Hf O O Hf Hf O O O O Hf O O O O Hf Hf O Hf Hf O O O O O O O O O Hf Hf Hf Hf O O O O O Hf O O Hf O O O O Hf O O O Hf Hf O O O Hf O O O O Ca O Ca O O Ca Sc O Sc O O Ca Ca Ca O O", "tags": "10001011101011000110110111110011001110110101000100010101111001010000100011221212111121222222212221121212211211221112122212211111111212221122122111111111111111111", "positions_angstrom": [[10.564, 1.82, 11.443], [0.514, 7.755, 7.806], [7.578, 5.099, 5.845], [5.448, 2.96, 7.199], [0.98, 9.757, 12.139], [6.96, 9.418, 5.627], [9.79, 6.313, 13.316], [10.517, 3.425, 11.716], [3.238, 0.2, 9.305], [1.35, 4.02, 5.26], [1.326, 5.612, 14.999], [0.034, 3.964, 6.245], [2.35, 0.81, 10.518], [3.902, 9.826, 12.47], [3.249, 5.728, 5.49], [6.077, 6.374, 8.098], [7.47, 6.648, 5.271], [9.878, 6.216, 9.514], [1.316, 0.81, 11.756], [3.808, 7.034, 6.255], [6.16, 3.056, 10.256], [7.384, 2.334, 9.423], [5.039, 7.69, 5.426], [8.055, 0.933, 14.456], [1.709, 6.246, 12.263], [8.064, 10.321, 10.311], [5.859, 2.142, 11.525], [5.255, 6.023, 11.11], [6.71, 7.757, 7.531], [0.316, 5.029, 7.436], [7.883, 0.826, 9.04], [4.828, 9.142, 11.33], [4.504, 6.445, 7.629], [2.979, 3.756, 7.332], [8.727, 8.507, 12.36], [4.495, 9.866, 9.918], [1.295, 4.061, 10.865], [4.164, 3.02, 8.156], [0.754, 5.586, 13.484], [0.509, 3.981, 13.255], [4.05, 3.232, 5.008], [1.964, 6.126, 9.387], [5.555, 2.891, 5.592], [9.131, 7.778, 13.8], [9.461, 0.794, 8.439], [3.743, 1.508, 8.564], [9.966, 0.881, 6.909], [6.347, 9.194, 11.797], [0.534, 10.145, 6.596], [2.902, 4.169, 5.74], [2.411, 9.718, 8.336], [6.026, 6.566, 9.71], [6.595, 4.036, 5.08], [6.124, 6.184, 12.472], [0.008, 2.388, 6.632], [8.056, 0.528, 12.855], [6.514, 4.535, 10.818], [3.801, 5.207, 11.097], [4.28, 7.594, 11.356], [0.559, 6.25, 8.447], [9.084, 4.483, 5.679], [7.833, 9.81, 11.83], [1.488, 8.949, 7.25], [4.794, 3.56, 9.493], [8.576, 0.774, 6.099], [6.12, 1.372, 5.417], [6.996, 5.216, 7.38], [7.029, 0.372, 6.353], [2.217, 5.397, 10.81], [2.605, 8.134, 6.364], [6.599, 0.377, 7.978], [6.583, 7.89, 5.907], [2.15, -0.055, 18.416], [3.332, 8.71, 19.231], [6.86, 5.084, 22.825], [1.941, -0.164, 21.019], [4.247, 3.421, 18.624], [3.052, 8.583, 21.301], [9.366, 8.815, 16.995], [9.718, 3.334, 20.821], [8.737, 4.998, 19.157], [2.061, 5.187, 16.92], [9.564, 1.394, 14.833], [9.861, 3.026, 18.667], [4.418, 1.586, 22.79], [3.926, 9.751, 15.544], [0.466, -0.167, 22.406], [4.471, -0.163, 20.825], [9.667, 1.586, 22.781], [3.055, 1.586, 21.31], [8.302, 5.083, 21.297], [9.665, 5.089, 22.777], [6.862, 8.579, 22.826], [5.867, 2.831, 17.679], [1.609, 1.584, 22.833], [5.717, -0.17, 22.41], [4.469, 3.333, 20.826], [0.671, 9.097, 18.618], [7.85, 7.473, 14.725], [7.188, 3.332, 21.018], [4.252, 6.873, 18.653], [5.716, 6.831, 22.404], [7.594, 10.142, 15.258], [5.716, 3.332, 22.411], [8.304, 1.583, 21.303], [0.742, 3.754, 17.367], [2.963, 5.098, 19.047], [1.939, 3.334, 21.02], [4.77, 3.683, 13.888], [5.814, 8.104, 18.298], [9.716, 6.833, 20.814], [7.188, -0.168, 21.016], [6.422, 4.71, 15.744], [8.478, 8.54, 19.323], [5.262, 2.867, 15.537], [0.464, 3.334, 22.409], [7.313, 8.598, 16.468], [3.052, 5.086, 21.304], [1.608, 5.086, 22.827], [9.72, -0.162, 20.818], [4.213, -0.1, 17.498], [4.466, 6.831, 20.82], [6.861, 1.58, 22.83], [5.518, 9.94, 18.862], [7.858, 6.603, 17.319], [8.542, 1.569, 19.25], [9.362, -0.249, 18.597], [5.417, 8.47, 15.627], [7.073, 2.219, 14.659], [2.61, 8.598, 14.477], [3.239, 6.856, 16.959], [0.463, 6.833, 22.401], [7.201, -0.262, 17.895], [1.935, 6.834, 21.009], [4.418, 8.582, 22.776], [8.302, 8.583, 21.296], [7.137, 4.651, 17.555], [5.501, 5.211, 18.662], [7.186, 6.833, 21.008], [1.61, 8.581, 22.826], [9.382, 6.903, 18.591], [9.668, 8.584, 22.771], [4.417, 5.086, 22.781], [0.423, 1.187, 18.381], [10.358, 8.477, 14.586], [6.905, 3.735, 12.892], [0.51, 6.532, 17.502], [4.084, 1.755, 12.756], [3.194, 1.671, 19.19], [9.039, 3.982, 11.666], [0.771, 0.068, 14.425], [0.762, 8.264, 16.459], [4.432, 1.057, 14.967], [2.432, 8.421, 12.582], [1.928, 10.034, 16.446], [3.561, 3.752, 16.717], [5.617, 6.449, 14.547], [10.017, 3.437, 15.4], [8.355, 6.034, 10.92], [8.645, 3.351, 17.147], [1.939, 1.427, 13.106]]}, "run_times": ["melt and quench of 2 cells with the learned potential PET-MAD, 64 runs (161 atoms): 2,062 to 7,058 s each on 4 vCPUs (AMD EPYC, Intel Xeon).", "r²SCAN relaxation, 128 runs (161 atoms): 92 to 856 s each on 16 vCPUs (AMD EPYC, Intel Xeon).", "HSE06 single point, 4 runs (161 atoms): 427 to 442 s each on 16 vCPUs (AMD EPYC)."]}